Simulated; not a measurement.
{"formula": "MgSe", "space_group": "P4_2/mnm", "property": "band gap", "method": {"name": "HSE06, without phonons or spin–orbit coupling, but for the values that name the coupling", "program": "dft", "known_error": "In our tests on 150 semiconductors to which it gave 1 to 4 eV, HSE06 missed the measured gap by 0.3 eV on average, and was up to about 1 eV too narrow in ionic ones."}, "structure": {"cell": {"a": 7.126, "c": 4.271}, "sites": [["Mg", "4f", 0.172, 0.172, 0], ["Se", "4g", 0.1904, 0.8096, 0]], "relaxed_in": "r²SCAN+rVV10", "starting_structure": "a calculated one from the Alexandria database"}, "values": {"band_gap_eV": 3.64, "gap_type": "direct", "valence_top_at": "Γ", "conduction_bottom_at": "Γ", "least_direct_gap_eV": 3.64, "band_gap_with_spin_orbit_eV": 3.6}, "measured": ["Measured on MgSe (zinc blende, F-43m): band gap 4.05 eV (300 K).", "Measured on MgSe (zincblende, F-43m): band gap 4.0 eV."], "ground_state": {"method": "r²SCAN+rVV10", "program": "dft", "energy_above_hull_meV_per_atom": 53, "band_gap_eV": 3.25, "magnetic_order": "none"}, "notes_on_the_results": {"notes": ["The gap with spin–orbit coupling is HSE06's, less the 0.04 eV that the coupling takes from the gap in r²SCAN on this structure.", "The remaining notes are on the crystal's structure and ground state.", "The crystal lies 53 meV per atom above another structure of this formula, a measured one (COD 9008673) in space group Fm-3m."]}, "run_times": {"this_property": ["HSE06 single point with band energies (8 atoms, 45 k-points, bands at 2 k-points): 18 s on 16 vCPUs (AMD EPYC).", "r²SCAN single point, 2 runs (8 atoms): 9 s (48 k-points) and 11 s (180 k-points) on 4 vCPUs (AMD EPYC).", "r²SCAN single point with band energies, 2 runs (8 atoms, 48 k-points): 6 s (bands at 3 k-points) and 10 s (bands at 47 k-points) on 4 vCPUs (AMD EPYC).", "r²SCAN+SOC single point with band energies (8 atoms, 48 k-points, with a search for the band edges over many further k-points): 8 s on 16 vCPUs (AMD EPYC).", "Together these used 9.3 vCPU-minutes.", "Of these, the runs added for a study of the band edges with spin–orbit coupling (methods run: r²SCAN, r²SCAN+SOC) used 4.5 vCPU-minutes.", "A calculation may also rest on runs that weren't added for it."]}}